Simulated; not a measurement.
{"formula": "Tl2Ni(SeO4)2·6H2O", "space_group": "P2_1/c", "property": "a calculation that gave no result", "of": {"calculation": "Bader's analysis"}, "method": {"name": "Bader's analysis, for the crystal as relaxed in r²SCAN+U (U = 2.4 eV on Ni)", "program": "dft"}, "notes": ["The remaining notes are on the crystal's structure and ground state.", "In our tests on oxides of divalent Mn or Ni, the gap in r²SCAN with a U was mostly too narrow, by up to 1.8 eV.", "With spin–orbit coupling a gap in r²SCAN+U is usually too narrow, so it needn't be nearer the real one than the gap without.", "r²SCAN+U can choose the wrong magnetic order, or give one to a crystal that really has none."], "caution": "The crystal's structure or ground state is in some doubt; see the notes after the results.", "structure": {"cell": {"a": 6.3, "b": 12.506, "c": 9.263, "beta": 105.4}, "sites": [["Tl", "4e", 0.3485, 0.1554, 0.6386], ["Ni", "2a", 0, 0, 0], ["H", "4e", 0.0056, 0.1839, 0.8606], ["H", "4e", 0.0662, 0.5947, 0.7626], ["H", "4e", 0.0951, 0.1226, 0.2442], ["H", "4e", 0.3156, 0.0856, 0.2079], ["H", "4e", 0.3246, 0.6393, 0.5255], ["H", "4e", 0.3365, 0.5538, 0.4053], ["Se", "4e", 0.2649, 0.6337, 0.0899], ["O", "4e", 0.0314, 0.678, 0.1179], ["O", "4e", 0.0327, 0.1093, 0.8375], ["O", "4e", 0.1627, 0.1077, 0.1625], ["O", "4e", 0.2199, 0.5617, 0.9365], ["O", "4e", 0.296, 0.5635, 0.4996], ["O", "4e", 0.3962, 0.5577, 0.2317], ["O", "4e", 0.425, 0.7362, 0.0791]], "relaxed_in": "r²SCAN+U (U = 2.4 eV on Ni)", "starting_structure": "a calculated one from the Materials Project"}, "ground_state": {"method": "r²SCAN+U", "program": "dft", "energy_above_hull_meV_per_atom": 0, "magnetic_order": "ferromagnetic", "kind_of_order_is_decided_in_this_method": false}, "notes_on_the_results": {"notes": ["The DFT code has no result, since this run didn't finish.", "The remaining notes are on the crystal's structure and ground state.", "The magnetic order is undecided, since the lowest states are too close to rank with confidence.", "The gap depends on the order: in r²SCAN+U and on the same k-points, another state, with opposed spins and no net moment, has a gap that is 0.05 eV wider.", "The ground state's band edges weren't searched for again with spin–orbit coupling, so its gap with that may be too wide."]}, "run_times": {"this_calculation": ["r²SCAN+U single point with Bader charges, stopped by an error, 2 runs (62 atoms, 63 k-points, spin-polarised): 5.1 to 5.4 min each on 16 vCPUs (AMD EPYC).", "r²SCAN+U single point with Bader charges, stopped by an error (62 atoms, 63 k-points, spin-polarised): 6.0 min on 32 vCPUs (AMD EPYC).", "Together these used 6.0 vCPU-hours."]}}